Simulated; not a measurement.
{"series": "recombinative desorption, as the reaction changes (crystal: Si; face: (001)-2×1; cover of the other sites: H; site: neighbouring atoms of two dimers in one row; a guest atom: with one Sn atom as the first atom's partner in its dimer)", "what_changes": "the reaction", "about": "These values are gathered from the members' own records, and the series may have further members that aren't given here. A pair of members is compared in the methods that have both. The methods disagree on it if two put it in opposite orders, each by more than any stated margin, and it's otherwise too close to tell if one is within that margin. Signs are counted likewise. A percentage is null where the mean size is within the margin. Agreement between methods doesn't show that they're right.", "quantities": [{"quantity": "the reaction energy, in eV", "methods_and_checks": ["Plane-wave PAW DFT on slabs in the DFT code, with no zero-point terms. A learned potential proposed the structures, r²SCAN+rVV10 converged them, and any other method is a single point on those. This sort of step missed our check against measurements. Against 6 measured barriers to the desorption of H₂ from Si, Ge and diamond, and of HCl and HBr from Ge, with zero-point terms added and the lowest of our mechanisms for each, r²SCAN+rVV10 was off by 0.33 eV on average (15% of their mean size), and too high in 4. On the same structures the error was 0.34 eV (15%) in HSE06-D3(BJ), 0.43 eV (19%) in rev-vdW-DF2, 0.49 eV (21%) in RPBE. Of 8 differences over 0.3 eV between those cases, r²SCAN+rVV10 had the right sign in 8, and was off by 0.63 eV (39%) on average. Most of the references rest on desorption peaks with an assumed prefactor, and are uncertain by about 15%. The largest misses, on diamond, are each for one mechanism. RPBE has no dispersion term, so can put a state that dispersion binds, as it does a large adsorbed molecule, far too high. The methods' agreement is therefore also counted without it."], "members": [{"member": "Cl* + H* → HCl(g), at neighbouring atoms of two dimers in one row (Si–Cl and Si–H)", "r²SCAN+rVV10": 3.15, "HSE06-D3(BJ)": 3.15, "rev-vdW-DF2": 3.08, "RPBE": 2.73}, {"member": "H* + H* → H₂(g), at neighbouring atoms of two dimers in one row (Si–H and Si–H)", "r²SCAN+rVV10": 2.32, "HSE06-D3(BJ)": 2.34, "rev-vdW-DF2": 2.24, "RPBE": 2.09}], "agreement": {"margin": 0.03, "all methods but RPBE": {"on_each_member's_sign": {"agree": 2, "disagree": 0}, "on_each_pair's_order": {"agree": 1, "disagree": 0}}, "all methods": {"on_each_member's_sign": {"agree": 2, "disagree": 0}, "on_each_pair's_order": {"agree": 1, "disagree": 0}}, "HSE06-D3(BJ) against r²SCAN+rVV10": {"on_each_member's_sign": {"agree": 2, "disagree": 0}, "on_each_pair's_order": {"agree": 1, "disagree": 0}, "mean_difference": 0.01, "mean_absolute_difference_as_percent_of_the_mean_size": 0.4, "mean_absolute_difference_in_changes_between_members_as_percent_of_their_mean_size": 2.4}, "rev-vdW-DF2 against r²SCAN+rVV10": {"on_each_member's_sign": {"agree": 2, "disagree": 0}, "on_each_pair's_order": {"agree": 1, "disagree": 0}, "mean_difference": -0.075, "mean_absolute_difference_as_percent_of_the_mean_size": 2.7, "mean_absolute_difference_in_changes_between_members_as_percent_of_their_mean_size": 1.2}, "RPBE against r²SCAN+rVV10": {"on_each_member's_sign": {"agree": 2, "disagree": 0}, "on_each_pair's_order": {"agree": 1, "disagree": 0}, "mean_difference": -0.325, "mean_absolute_difference_as_percent_of_the_mean_size": 11.9, "mean_absolute_difference_in_changes_between_members_as_percent_of_their_mean_size": 22.9}}}]}